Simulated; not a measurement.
{"formula": "BaAg2GaSe4", "space_group": "I222", "property": "optical response and colour of a metal", "method": {"name": "r²SCAN+rVV10", "program": "dft", "known_error": "In our tests on 21 metals, its reflectance near 633 nm missed the measured one by 4 percentage points in the median, but by 19 to 28 in copper, TiN and AuAl₂, and in an earlier test by 38 in VN."}, "notes": ["The spectrum is that of independent particles, without local fields or spin–orbit coupling. The free electrons' damping isn't calculated, but taken as 0.1 eV. The transitions between bands are smeared by 0.1 eV, and their lifetimes, which would smooth peaks and dips, are left out.", "A reflectance is a flat surface's at normal incidence, and the colour is that of its mirror reflection in daylight. They and ε are means over polarisations. The film is free-standing and has that mean ε, and the sunlight is AM1.5G. The sphere is far smaller than the wavelength, and a value for a range is a mean over photon energy. The dip is the lowest clear local minimum from 390 to 750 nm, and its place is only rough.", "r²SCAN+rVV10 puts the filled d bands of Ag too high, so any transitions from them begin too low, in a true metal by some tenths of an eV.", "The lowest plasmon is taken as the first energy at which ε₁ rises through zero with an ε₂ under 2, or under 5 if that zero is sharp. The strongest peak of energy loss can lie far higher. Over 8 eV ε₁ often grazes zero, so the plasmon can be many eV wide, and another zero could have counted. Its energy hasn't been tested against measurement."], "values": {"unscreened_plasma_energy_of_free_electrons_eV": 2.02, "least_unscreened_plasma_energy_over_polarisations_eV": 1.78, "polarisation_of_plasmon_and_onset": "along a", "lowest_plasmon_eV": 13.82, "interband_onset_eV": null, "reflectance_percent": {"450 nm": 26, "550 nm": 19, "633 nm": 18, "650 nm": 18}, "permittivity_at_633_nm": {"ε1": 5.3, "ε2": 2.1}, "dip_in_reflectance": {"wavelength_nm": 700, "reflectance_percent": 17}, "interband_ε2": {"0.5 eV": 12, "0.75 eV": 7.8, "1 eV": 5.6, "1.25 eV": 3.6, "1.5 eV": 3.4, "2 eV": 2.0, "3 eV": 3.9, "5 eV": 6.7}, "colour_CIELAB": {"L*": 51, "a*": 2, "b*": -11, "C*": 11}, "sunlight_absorbed_by_an_opaque_piece_percent": 76, "daylight_through_a_10_nm_film_percent": 78, "width_of_hyperbolic_range_eV": 0.0, "absorption_of_a_small_sphere_in_water_um2_per_um3": {"400 to 700 nm": 5.7, "700 to 1350 nm": 8.0}, "mean_interband_ε2_from_800_to_2500_nm": 6.0}, "structure": {"cell": {"a": 7.06, "b": 7.165, "c": 8.032}, "sites": [["Ag", "4i", 0, 0, 0.3043], ["Ba", "2b", 0.5, 0, 0], ["Ga", "2d", 0, 0.5, 0], ["Se", "8k", 0.1981, 0.3007, 0.1662]], "relaxed_in": "r²SCAN+rVV10", "starting_structure": "a calculated one from the Alexandria database"}, "ground_state": {"method": "r²SCAN+rVV10", "program": "dft", "energy_above_hull_meV_per_atom": 10, "magnetic_order": "none"}, "notes_on_the_results": {"notes": ["The free electrons' plasma energy is 2.02 eV (2.2 along a, 2.0 along b and 1.8 along c). The plasmon is given for light polarised along a, where the crystal conducts best. That polarisation's ε₁ first rises through zero at 0.85 eV, but with an ε₂ of 6.4 that is too damped to count as a plasmon. The lowest zero that is sharp, or has little loss, is the plasmon at 13.82 eV.", "Up to 8 eV, the mean ε₂ of the transitions between bands has local peaks of 13 at 0.5 eV, 9.2 at 4.6 eV and 8.1 at 5.8 eV. For light polarised along a, the ε₂ of the transitions between bands is already over 1 at 0.3 eV, the lowest energy that is looked at, so no onset is given. A clear window, in which it stays under 1 just above the plasmon, is looked for only where the plasmon lies under 5 eV.", "At 633 nm, depending on the polarisation, it reflects 20% along a, 14% along b and 19% along c, a contrast of 6 points.", "Between 0.5 and 5 eV, a small sphere of it in water absorbs with its most prominent peak at 0.76 eV, where its cross-section for each volume is 10 μm² per μm³ and ε is −0.84 + 3.0i for the polarisation that absorbs most. By 5 eV that cross-section has risen further, to 36. The sphere's plasmon needs ε₁ near −3.5 and a small ε₂.", "From 0.46 eV to 0.85 eV, ε₁ is negative for one polarisation and positive for another, and that is the widest of several such stretches. But to count as hyperbolic it has to be larger in size than ε₂ in both, and no such range is 0.05 eV wide. Within that stretch it comes nearest at 0.60 eV, where ε is −6.6 + 13i along a, 2.2 + 18i along b and −3.8 + 6.1i along c."]}, "run_times": {"this_property": ["r²SCAN+rVV10 single point with independent-particle optics (8 atoms, 288 k-points, 144-point k-mesh for the optics, 125 bands, k·p interpolation between the k-points): 1.7 min on 4 vCPUs (AMD EPYC)."]}}